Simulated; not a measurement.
{"formula": "Sr3HgBr8", "space_group": "R-3m", "property": "refractive index and optical absorption", "method": {"name": "r²SCAN+rVV10 by independent particles, moved to HSE06's gap, without excitons, local fields, phonons or spin–orbit coupling", "program": "dft", "known_error": "In our tests on 54 crystals with direct gaps over 1.2 eV, it missed the refractive index measured below the gap by 3% on average, while Abbe numbers were about a quarter too high, and absorption near the edge was often only half the measured."}, "notes": ["Local fields would lower the index and the absorption most for light polarised perpendicular to its layers. In our tests on four layered semiconductors, that index less the one within the layers was 0.2 to 0.6 too high, so a large birefringence may be half the real one, and a small one many times too small or of the wrong sign. If p, d or f levels of Hg form a band edge, spin–orbit coupling mixes them, which can brighten a weak or forbidden transition, though not one that parity forbids, and can shrink the spread between polarisations.", "The onsets share the error of HSE06's gap. In our tests on 150 semiconductors to which it gave 1 to 4 eV, HSE06 missed the measured gap by 0.3 eV on average, and was up to about 1 eV too narrow in ionic ones.", "The remaining notes are on the crystal's structure and ground state.", "The gap of a halide in r²SCAN+rVV10 is typically 25 to 35% too narrow, by our tests."], "caution": "Some of these results are doubtful; see the notes after them.", "values": {"refractive_index_at_long_wavelengths": 1.85, "electronic_permittivity": 3.43, "refractive_index_at_589_nm": 1.91, "refractive_index_at_589_nm_by_polarisation": {"across c": 1.92, "along c": 1.89}, "birefringence_at_long_wavelengths": 0.036, "birefringence_at_589_nm": 0.033, "abbe_number": 18, "onset_of_direct_absorption_at_1_per_μm_eV": 3.14, "onset_above_band_gap_eV": 0.36, "onset_of_direct_absorption_at_10_per_μm_eV": 3.93, "direct_absorption_at_589_nm_per_μm": 0, "efficiency_of_an_ideal_solar_cell_0.5_μm_thick_by_direct_absorption_percent": 3.7}, "structure": {"cell": {"a": 8.881, "c": 18.215}, "sites": [["Sr", "9d", 0.5, 0, 0.5], ["Hg", "3b", 0, 0, 0.5], ["Br", "6c", 0, 0, 0.2521], ["Br", "18h", 0.1564, 0.8436, 0.5854]], "relaxed_in": "r²SCAN+rVV10", "starting_structure": "a calculated one from the Alexandria database"}, "ground_state": {"method": "r²SCAN+rVV10", "program": "dft", "energy_above_hull_meV_per_atom": 72, "magnetic_order": "none"}, "notes_on_the_results": {"notes": ["Every transition is moved up by 0.71 eV, which makes the least direct gap 2.78 eV, as in HSE06. That is also its band gap.", "The transition across r²SCAN+rVV10's least direct gap, at Γ, is forbidden or nearly so: its Kane energy 2|p|²/m is under 0.01 eV. The first transition at that point whose mean Kane energy is 1 eV or more lies 0.60 eV higher.", "Direct absorption that is under 1 per μm, but can still matter in a thick piece, begins at the least direct gap of 2.78 eV.", "Some polarisation reaches 1 per μm at 2.92 eV, and at 3.38 eV all of them do, a spread of 0.46 eV. By axis, it is first reached at 3.38 eV across c and 2.92 eV along c.", "Up to 10 eV, the mean ε₂, smoothed by 0.1 eV, has peaks of 1.5 at 4.3 eV, 1.8 at 5.4 eV, 4.5 at 7.7 eV and 5.4 at 9.6 eV.", "Sunlight (AM1.5G) offers 3.3 mA/cm² above the band gap of 2.78 eV, of which a film 500 nm thick on a mirror, with no reflection at its front, absorbs 1.6. With only the radiative loss of a perfect absorber with that gap, a film's efficiency would be 3.7%.", "Spin–orbit coupling, which is left out, narrows the least direct gap by 0.08 eV, and may move the onsets by as much. The Abbe number would be lower, with the edge so near to blue light."]}, "run_times": {"this_property": ["HSE06 single point with band energies (12 atoms, 3×3×3 k-mesh, bands at 4 k-points): 27 s on 16 vCPUs (Intel Xeon).", "r²SCAN+rVV10 single point with independent-particle optics (12 atoms, 50 k-points, 139 bands, k·p interpolation between the k-points): 1.7 min on 4 vCPUs (Intel Xeon).", "r²SCAN+rVV10 single point with independent-particle optics (12 atoms, 50 k-points, 1 k-point for the optics, 40 empty bands): 47 s on 4 vCPUs (Intel Xeon).", "Together these used 17 vCPU-minutes."]}}